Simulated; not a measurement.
{"formula": "Eu2Mo3O10(SeO3)2·H2O", "space_group": "P2_1/m", "property": "Bader charges", "method": {"name": "r²SCAN, with Bader's analysis of the density", "program": "our DFT code", "known_error": "In our tests on over 100 crystals, our DFT code's and VASP's mean charges of an element differed by 0.01 e in the median, and by about 0.3 e at most, in perchlorates, where our DFT code's match a calculation with all the electrons."}, "notes": ["Sites are numbered by element in the order of the structure's list, and are given only where an element's atoms differ by 0.05 e or more.", "A Bader charge is not an oxidation state: in a salt it's usually smaller, and in an alloy it also counts how the atoms share the space.", "Our own script averages the atoms' charges, and gives any maximum of the density on a bond between two like atoms of a non-metal or metalloid to those atoms.", "Electrons between the atoms, as in an electride, count as an atom's unless the density has a maximum there.", "The remaining notes are on the crystal's structure and ground state.", "r²SCAN can make the volume of a compound of divalent Eu 5% too small. It also binds trivalent Eu too weakly, by about 0.6 eV for each Eu atom beyond its usual error, in our test against measurement.", "r²SCAN can choose the wrong magnetic order in a metal."], "caution": "The crystal's structure or ground state is in some doubt; see the notes after the results.", "values": {"mean_charges_e": {"Eu": 2.23, "Mo": 2.83, "H": 0.63, "Se": 2.14, "O": -1.09}, "charges_of_unlike_sites_e": {"Mo1": 2.79, "Mo2": 2.85, "O1": -1.26, "O2": -1.18, "O3": -1.16, "O4": -0.97, "O5": -1.14, "O6": -1.13, "O7": -1.0, "O8": -0.93, "O9": -1.18, "O10": -0.93, "O11": -1.1, "O12": -1.18}, "mean_basin_volumes_Å3": {"Eu": 15.0, "Mo": 9.1, "H": 1.7, "Se": 15.5, "O": 15.1}}, "structure": {"cell": {"a": 6.867, "b": 7.263, "c": 14.278, "beta": 99.62}, "sites": [["Eu", "2e", 0.1233, 0.25, 0.0417], ["Eu", "2e", 0.7483, 0.25, 0.6205], ["Mo", "2e", 0.6384, 0.25, 0.1687], ["Mo", "4f", 0.2828, 0.0046, 0.639], ["H", "4f", 0.2533, 0.1442, 0.853], ["Se", "2e", 0.2591, 0.25, 0.3117], ["Se", "2e", 0.7069, 0.25, 0.8856], ["O", "2e", 0.2037, 0.25, 0.8846], ["O", "2e", 0.3123, 0.25, 0.2004], ["O", "2e", 0.3944, 0.25, 0.6345], ["O", "2e", 0.488, 0.25, 0.0576], ["O", "2e", 0.7332, 0.25, 0.3238], ["O", "2e", 0.78, 0.25, 0.7793], ["O", "2e", 0.8774, 0.25, 0.142], ["O", "4f", 0.0459, 0.0707, 0.6489], ["O", "4f", 0.1549, 0.5747, 0.0552], ["O", "4f", 0.2563, 0.561, 0.5207], ["O", "4f", 0.3736, 0.5075, 0.7859], ["O", "4f", 0.3945, 0.0628, 0.3583]], "relaxed_in": "r²SCAN", "starting_structure": "a measured one from the Crystallography Open Database"}, "ground_state": {"method": "r²SCAN", "program": "our DFT code", "energy_above_hull_meV_per_atom": 0, "magnetic_order": "ferromagnetic", "kind_of_order_is_decided_in_this_method": false}, "notes_on_the_results": {"notes": ["The remaining notes are on the crystal's structure and ground state.", "Its Eu has a moment of about 6 μB, which marks it as trivalent, or nearly so. The real trivalent ion has no moment in its ground state, since its orbital moment, which is left out here, cancels its spin. r²SCAN also puts its one empty majority-spin 4f level at or just above the Fermi level, which closes any real gap or makes it far too narrow.", "The magnetic order is undecided, since the lowest states are too close to rank with confidence.", "A distortion to a lower symmetry strains the crystal by up to 0.3% and shifts atoms by up to 0.06 Å, which is averaged out in the structure that is given.", "The ground state's Fermi level lies about 0.3 eV below a gap of about 1.6 eV, with 4 holes between them for every 52 atoms. r²SCAN puts europium's filled 4f states too high, which often closes a gap, and then makes its magnetic order unreliable. In that functional the crystal's electrons nearly fill whole bands, so the real one may well be a semiconductor."]}, "run_times": {"this_property": ["Our DFT code, r²SCAN single point with Bader charges (104 atoms, 72 k-points, spin-polarised): 70 min on 32 vCPUs (Intel Xeon)."]}}